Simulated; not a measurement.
{"what": "The passage of one P atom through monolayer h-BN with no defect.", "series": ["Non-metal atoms through monolayer h-BN with no defect (the atom changes)", "P atoms through openings in monolayer h-BN (the opening changes)", "P atoms through sheets with no defect (the sheet changes)"], "method": "Plane-wave PAW DFT in VASP 6.6.1, with Gaussian smearing of 0.01 eV, and a correction of the energy for the cell's dipole. Structures, and every value that names no other method, are from r²SCAN+rVV10 on Γ alone, at its own lattice constant. Structures, paths and vibrations are on quicker settings (450 eV, coarser grids and softer datasets), and the values under energies are single points at 500 eV. At each minimum and top the next lower total moment was tried too. So was the next higher, if the free guest and the empty sheet have that much, if moments were opposed, or if the gap for turning a spin was under 1.2 eV. Where a low-lying state had two or more unpaired electrons on separate atoms, one start with those opposed was tried as well. The values of HSE06+D3(BJ), rev-vdW-DF2, RPBE+D3(0) are single points at those structures, from r²SCAN+rVV10's lowest spin state and any of another total within 0.4 eV, and not their own minima or saddles. D3 is added by the library dftd3, with no three-body term. The periodic cell is neutral, with one guest, and the sheet free-standing, with no substrate or field. Spin is collinear, with no spin–orbit coupling. Energies are static, with no zero-point or thermal terms, except where they say so.", "search": "The learned potential PET-MAD-S 1.6 proposed the structures: it dropped the atom on up to ten spots of each face (or of one, where they're alike) and put it at 16 random places in the sheet, all within 2.3 Å of the cell's middle, and relaxed 1 way through, of which 1 had its minima relaxed in DFT. The minima and tops given here were then relaxed in r²SCAN+rVV10, with every atom free and the cell fixed, by our own optimiser. A hop's images were roughly relaxed across it, each with a spring to its proposed place, and its saddle was then converged with no spring. A saddle's order was tested only in the guest's own vibrations. The atom was also dropped on any of the usual sites that those lacked in r²SCAN+rVV10 itself, and straight over the potential's best landing if that lay within the sheet and no other drop had reached it. The path is the lowest over all those hops, which may be joined through copies by symmetry. Hops that looked far lower than the highest weren't climbed. No path was tried on which the atom stays behind in place of one of the sheet's, or carries one away, so a lower route may exist.", "lab_check": "This kind missed its only measured barrier: r²SCAN+rVV10 gives 4.2 eV for H through flat graphene, four times the 1.0 eV that one lab infers for it (Sun et al., arXiv:1912.09220), perhaps of another process. H's binding to graphene is within 3% of a value inferred from its lifetime on graphite, and Si's bond in graphene's vacancy within 4% of its imaged length. Six of seven observed sites or moments are right. The exception is H on h-BN, which is seen on B in a thin film, and here rests unbonded. Nothing is checked for the chalcogenides, or for a barrier at a defect.", "known_errors": "The search can miss a lower path or minimum. Two random cases that were searched again, harder and from another seed, gave the same within 1 meV, which is too few to say how often. The cell's size is still untested for atoms. The other functionals are at the main one's lattice constant, so part of their spread is strain. In graphene and h-BN, RPBE gains about 0.8 eV for each Å by which the sheet's bonds lengthen in all, which can be most of a low barrier, and rev-vdW-DF2 a third of that. ", "definitions": "A minimum counts if the guest has pulled none of the sheet's atoms from its place, or else only where no other was found. A landing is the lowest such one that an atom dropped from that side relaxed into, which can lie within the sheet, or any lower one on the paths at over 0.5 Å from the middle on that side, if the way from there has the same top. A barrier is the path's top over that landing, so it leaves out the energy to get away again afterwards. The binding energy is the free atom's and the empty sheet's, less that of the deepest minimum that counts, which needn't lie on the path. A height is over the sheet's middle plane, as that lies about the atom. ", "doubts": ["Some of these results are doubtful; see the notes after them."], "empty_sheet": {"cell": "B36N36", "lattice_constant_A": 2.498, "faces_are_alike": true, "widest_straight_channel_radius_to_the_nuclei_A": 1.44, "buckling_A": 0.01, "cell_moment_muB": 0, "gap_between_the_cells_levels_at_Γ_eV": {"r²SCAN+rVV10": 5.18, "HSE06+D3(BJ)": 5.65}}, "free_atom_moment_muB": {"r²SCAN+rVV10": 3.0, "HSE06+D3(BJ)": 3.0, "rev-vdW-DF2": 3.0, "RPBE+D3(0)": 3.0}, "outcome": "In r²SCAN+rVV10 the top lies 5.8 eV over the free atom, so a landed atom leaves the sheet more easily than it passes, unless leaving has as high a barrier, which wasn't calculated. In r²SCAN+rVV10 the cell's moment is 3 μB at the upper landing and 1 at the top, so the barrier assumes that the spin changes freely on the way.", "energies": {"barrier_from_above_eV": {"r²SCAN+rVV10": 5.9, "HSE06+D3(BJ)": 5.95, "rev-vdW-DF2": 5.64, "RPBE+D3(0)": 5.75}, "binding_energy_eV": {"r²SCAN+rVV10": 0.14, "HSE06+D3(BJ)": 0.16, "rev-vdW-DF2": 0.16, "RPBE+D3(0)": 0.14}, "top_over_the_free_atom_eV": {"r²SCAN+rVV10": 5.76, "HSE06+D3(BJ)": 5.79, "rev-vdW-DF2": 5.48, "RPBE+D3(0)": 5.61}}, "agreement": {"barrier_from_above": "The 4 functionals span 0.31 eV (5% of r²SCAN+rVV10's value), and agree on the sign.", "binding_energy": "The 4 functionals span 0.020 eV (14% of r²SCAN+rVV10's value), and agree on the sign.", "top_over_the_free_atom": "The 4 functionals span 0.31 eV (5% of r²SCAN+rVV10's value), and agree on the sign."}, "the_guest's_vibrations_per_cm": {"about": "Harmonic, and negative where imaginary. The sheet is held still, so the top's lowest, which is taken as the one along the path, can be real. Those under about 100, or 200 for H, are within the noise.", "at_the_landing_from_above": [20, 32, 60], "at_the_top": [305, 646, 666]}, "what_zero_point_energy_would_add_to_the_barrier_eV": 0.07, "rates": {"about": "Passages a second of an atom at the upper landing, by harmonic transition-state theory with no tunnelling: the prefactor times exp(−barrier/kT). The prefactor has only the guest's own vibrations and zero-point energy, with the sheet held still and soft or imaginary modes taken as at least 50 cm⁻¹, so it's rough, by a factor of ten or more. It leaves out getting away on the far side, and the atom's leaving, pairing or etching the sheet by easier ways.", "at_25_C": {"log10_of_the_prefactor_per_s": 9.7, "log10_of_the_rate_per_s": {"r²SCAN+rVV10": -90.0, "HSE06+D3(BJ)": -90.9, "rev-vdW-DF2": -85.6, "RPBE+D3(0)": -87.5}, "spread_in_decades": 5.2}, "at_400_C": {"log10_of_the_prefactor_per_s": 9.9, "log10_of_the_rate_per_s": {"r²SCAN+rVV10": -34.2, "HSE06+D3(BJ)": -34.6, "rev-vdW-DF2": -32.3, "RPBE+D3(0)": -33.1}, "spread_in_decades": 2.3}}, "landing_from_above": {"height_A": 3.37, "nearest_neighbours_A": {"N": [3.39], "B": [3.61, 3.65, 3.74]}, "moment_in_the_guest's_paw_sphere_muB": 1.22, "guest_bader_charge_e": 0.01, "largest_move_of_a_sheet_atom_A": 0.06, "cell_moment_muB": {"r²SCAN+rVV10": 3.0, "HSE06+D3(BJ)": 3.0, "rev-vdW-DF2": 3.0, "RPBE+D3(0)": 3.0}, "gap_between_the_cells_levels_at_Γ_eV": {"r²SCAN+rVV10": 2.71, "HSE06+D3(BJ)": 3.55}}, "top_of_the_path": {"height_A": 0.65, "nearest_neighbours_A": {"N": [1.63], "B": [1.76, 1.76, 1.92]}, "moment_in_the_guest's_paw_sphere_muB": 0.26, "guest_bader_charge_e": 0.0, "largest_move_of_a_sheet_atom_A": 1.51, "sheet_bonds_opened": ["B–N from 1.44 to 2.66 Å", "B–N from 1.44 to 2.66 Å"], "cell_moment_muB": {"r²SCAN+rVV10": 1.0, "HSE06+D3(BJ)": 1.0, "rev-vdW-DF2": 1.0, "RPBE+D3(0)": 1.0}, "gap_between_the_cells_levels_at_Γ_eV": {"r²SCAN+rVV10": 0.9, "HSE06+D3(BJ)": 1.77}, "energy_of_deforming_the_sheet_alone_eV": 10.97}, "path": {"about": "From above to below, in r²SCAN+rVV10 on the quicker settings. Energies count from the landing from above, and the images' include the smearing's entropy. Images are only roughly relaxed, on springs, and can lie a few per cent over a saddle. Of two humps in a hop that mirror each other only one was climbed.", "steps": [{"minimum_eV": 0.0, "height_A": 3.37, "nearest_neighbours_A": {"N": [3.39], "B": [3.61, 3.65, 3.74]}}, {"hop": "not climbed, as it looked far lower than the highest"}, {"minimum_eV": 0.26, "height_A": 1.98, "nearest_neighbours_A": {"N": [1.92], "B": [2.08]}}, {"hop": "climbed", "top_eV": 5.83, "images_height_A": [1.98, 1.8, 1.77, 1.54, 1.26, 0.65, -0.31, -0.93, -1.39], "images_eV": [0.26, 0.54, 0.78, 2.03, 4.32, 5.83, 4.82, 3.49, 2.65], "images_cell_moment_muB": [1.0, 1.0, 1.0, 1.0, 1.0, 1.0, 1.0, 1.0, 1.0]}, {"minimum_eV": 2.65, "height_A": -1.39, "nearest_neighbours_A": {"N": [1.67], "B": [1.94, 1.94]}}, {"hop": "climbed", "top_eV": 4.03, "images_height_A": [-1.39, -1.62, -1.72, -1.96, -2.0, -1.89, -1.85, -1.98], "images_eV": [2.65, 3.26, 4.03, 1.36, 0.3, 0.37, 0.48, 0.26], "images_cell_moment_muB": [1.0, 1.0, 1.0, 1.0, 1.0, 1.0, 1.0, 1.0], "its_dips_relaxed": [{"minimum_eV": 0.26, "height_A": -1.98, "nearest_neighbours_A": {"N": [1.92], "B": [2.08]}}]}, {"minimum_eV": 0.26, "height_A": -1.98, "nearest_neighbours_A": {"N": [1.92], "B": [2.08]}}, {"hop": "not climbed, as it looked far lower than the highest"}, {"minimum_eV": 0.0, "height_A": -3.37, "nearest_neighbours_A": {"N": [3.39], "B": [3.61, 3.65, 3.74]}}]}, "structures": {"about": "Cartesian positions in Å, from r²SCAN+rVV10, of the guest and then of 24 of the sheet's atoms about its way.", "cell": [[14.99, 0.0, 0.0], [-7.495, 12.982, 0.0], [0.0, 0.0, 14.0]], "empty": ["B 0.00 1.44 0.00", "N 1.25 0.72 0.00", "N 0.00 2.88 0.00", "B 2.50 -2.88 0.00", "B 1.25 -0.72 0.00", "N 2.50 -1.44 0.00", "B 2.50 1.44 0.00", "N 3.75 0.72 0.00", "N 2.50 2.88 0.00", "B 3.75 -0.72 0.00", "N -3.75 0.72 0.00", "B -1.25 -5.05 0.00", "B -2.50 -2.88 0.00", "N -1.25 -3.61 0.00", "B -3.75 -0.72 0.00", "N -2.50 -1.44 0.00", "B -2.50 1.44 0.00", "N -1.25 0.72 0.00", "N -2.50 2.88 0.00", "B 1.25 -5.05 0.00", "B 0.00 -2.88 0.00", "N 1.25 -3.61 0.00", "B -1.25 -0.72 0.00", "N 0.00 -1.44 0.00"], "landing_from_above": ["P -0.05 -1.26 3.33", "B 0.00 1.44 -0.02", "N 1.25 0.72 -0.03", "N 0.00 2.88 -0.01", "B 2.50 -2.88 -0.01", "B 1.25 -0.72 -0.04", "N 2.50 -1.44 -0.02", "B 2.50 1.44 -0.01", "N 3.75 0.72 -0.01", "N 2.50 2.88 -0.01", "B 3.75 -0.72 -0.01", "N -3.75 0.72 0.00", "B -1.25 -5.05 -0.01", "B -2.50 -2.88 -0.01", "N -1.25 -3.61 -0.02", "B -3.75 -0.72 0.00", "N -2.50 -1.44 -0.02", "B -2.50 1.44 -0.01", "N -1.25 0.72 -0.02", "N -2.50 2.88 0.00", "B 1.25 -5.05 -0.01", "B 0.00 -2.88 -0.04", "N 1.25 -3.61 -0.02", "B -1.25 -0.72 -0.03", "N 0.00 -1.44 -0.06"], "top_of_the_path": ["P 0.00 -1.49 0.14", "B 0.00 1.44 0.59", "N 1.32 0.77 0.60", "N 0.00 2.88 0.47", "B 2.52 -2.89 -0.28", "B 1.51 -0.64 0.41", "N 2.61 -1.44 0.04", "B 2.55 1.49 0.38", "N 3.78 0.74 0.20", "N 2.52 2.91 0.33", "B 3.83 -0.71 0.04", "N -3.78 0.74 0.21", "B -1.27 -5.08 -0.34", "B -2.51 -2.89 -0.27", "N -1.30 -3.67 -0.56", "B -3.83 -0.71 0.06", "N -2.61 -1.44 0.06", "B -2.55 1.49 0.40", "N -1.32 0.77 0.61", "N -2.52 2.91 0.33", "B 1.27 -5.08 -0.35", "B 0.00 -3.06 -0.96", "N 1.30 -3.67 -0.57", "B -1.51 -0.63 0.42", "N -0.01 -1.72 -1.48"]}, "notes_on_the_results": {"doubts": ["At the top of the path the guest has pulled one of the sheet's atoms from its place."]}, "run_times": ["r²SCAN+rVV10 relaxations of the perfect sheet's unit in VASP, at eight lattice constants (2 atoms): 412 s on 8 vCPUs (AMD EPYC).", "r²SCAN+rVV10 relaxation in VASP, with any trials of other spin states, 8 runs (72 to 73 atoms): 268 to 9,393 s each on 16 vCPUs (AMD EPYC, Intel Xeon).", "a search for resting places and paths, by the learned potential PET-MAD-S 1.6 (73 atoms): 1,027 s on 8 vCPUs (AMD EPYC).", "r²SCAN+rVV10 relaxation of one image across its path, in VASP, 14 runs (73 atoms): 772 to 2,832 s each on 16 vCPUs (AMD EPYC, Intel Xeon).", "r²SCAN+rVV10 search for a saddle in VASP, with the guest's vibrations and any trials of other spin states there, 2 runs (73 atoms): 2,612 to 3,171 s each on 16 vCPUs (AMD EPYC, Intel Xeon).", "single points in VASP, with any trials of other spin states, by r²SCAN+rVV10, rev-vdW-DF2, RPBE+D3(0), 3 runs (72 to 73 atoms): 446 to 1,458 s each on 16 vCPUs (AMD EPYC).", "single points in VASP, with any trials of other spin states, by r²SCAN+rVV10, HSE06+D3(BJ), 3 runs (72 to 73 atoms): 751 to 1,197 s each on 32 vCPUs (AMD EPYC, Intel Xeon).", "single points in VASP, with any trials of other spin states, by r²SCAN+rVV10 (72 atoms): 796 s on 16 vCPUs (AMD EPYC).", "the guest's vibrations by finite differences, in r²SCAN+rVV10, in VASP (73 atoms): 2,208 s on 16 vCPUs (AMD EPYC).", "single points in VASP, with any trials of other spin states, by r²SCAN+rVV10, rev-vdW-DF2, RPBE+D3(0) (1 atoms): 434 s on 8 vCPUs (AMD EPYC).", "single points in VASP, with any trials of other spin states, by r²SCAN+rVV10, HSE06+D3(BJ) (1 atoms): 282 s on 8 vCPUs (AMD EPYC).", "single points in VASP, with any trials of other spin states, by r²SCAN+rVV10 (1 atoms): 112 s on 8 vCPUs (AMD EPYC)."]}